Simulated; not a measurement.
{"formula": "Ni2RhPt3", "space_group": "P4/mmm", "property": "optical response and colour of a metal", "method": {"name": "r²SCAN", "program": "dft", "known_error": "In our tests on 21 metals, its reflectance near 633 nm missed the measured one by 4 percentage points in the median, but by 19 to 28 in copper, TiN and AuAl₂, and in an earlier test by 38 in VN."}, "notes": ["The spectrum is that of independent particles, without local fields or spin–orbit coupling. The free electrons' damping isn't calculated, but taken as 0.1 eV. The transitions between bands are smeared by 0.1 eV, and their lifetimes, which would smooth peaks and dips, are left out.", "A reflectance is a flat surface's at normal incidence, and the colour is that of its mirror reflection in daylight. They and ε are means over polarisations. The film is free-standing and has that mean ε, and the sunlight is AM1.5G. The sphere is far smaller than the wavelength, and a value for a range is a mean over photon energy.", "These are the figures of the magnetic order that is given, and can change much with that order. The plasma energy and colour can be far off if the moments are false.", "The lowest plasmon is taken as the first energy at which ε₁ rises through zero with an ε₂ under 2, or under 5 if that zero is sharp.", "The remaining notes are on the crystal's structure and ground state.", "The magnetic orders were compared without spin–orbit coupling, which is strong on Rh, and can change which is lowest.", "r²SCAN can give a metal moments that are too large, or that the real one lacks, and can choose the wrong order."], "values": {"unscreened_plasma_energy_of_free_electrons_eV": 6.84, "least_unscreened_plasma_energy_over_polarisations_eV": 6.02, "polarisation_of_plasmon_and_onset": "across c", "lowest_plasmon_eV": null, "interband_onset_eV": null, "reflectance_percent": {"450 nm": 66, "550 nm": 70, "633 nm": 73, "650 nm": 73}, "permittivity_at_633_nm": {"ε1": -18, "ε2": 24}, "interband_ε2": {"0.5 eV": 98, "0.75 eV": 59, "1 eV": 48, "1.25 eV": 40, "1.5 eV": 34, "2 eV": 23, "3 eV": 13, "5 eV": 5.2}, "plasmonic_quality_−ε1/ε2_at_633_nm": 0.75, "colour_CIELAB": {"L*": 87, "a*": 1, "b*": 3, "C*": 3}, "sunlight_absorbed_by_an_opaque_piece_percent": 25, "daylight_through_a_10_nm_film_percent": 17, "width_of_hyperbolic_range_eV": 0.0, "absorption_of_a_small_sphere_in_water_um2_per_um3": {"400 to 700 nm": 12, "700 to 1350 nm": 2.7}, "mean_interband_ε2_from_800_to_2500_nm": 51}, "structure": {"cell": {"a": 2.714, "c": 11.114}, "sites": [["Ni", "2g", 0, 0, 0.3393], ["Rh", "1a", 0, 0, 0], ["Pt", "1d", 0.5, 0.5, 0.5], ["Pt", "2h", 0.5, 0.5, 0.1789]], "relaxed_in": "r²SCAN", "starting_structure": "a calculated one from the Alexandria database"}, "ground_state": {"method": "r²SCAN", "program": "dft", "energy_above_hull_meV_per_atom": 11, "magnetic_order": "ferromagnetic"}, "notes_on_the_results": {"notes": ["The free electrons' plasma energy is 6.84 eV (7.2 across c and 6.0 along c). The plasmon is given for light polarised across c, where the crystal conducts best. That polarisation's ε₁ first rises through zero at 8.14 eV, but with an ε₂ of 3.1 that is too damped to count as a plasmon. With such a loss a zero counts only if its width is under a fifth of its energy, and this one's width is 8.00 eV. That polarisation has no plasmon up to 24 eV.", "For light polarised across c, the ε₂ of the transitions between bands is already over 1 at 0.3 eV, the lowest energy that is looked at, so no onset is given.", "The absorption of a small sphere of it in water has no strong, clear peak between 0.5 and 5 eV, but rises to 102 μm² per μm³ by 5 eV. The sphere's plasmon needs ε₁ near −3.5 and a small ε₂.", "From 7.52 eV to 8 eV, the highest that is looked at, ε₁ is negative for one polarisation and positive for another, and that is the widest of several such stretches. But to count as hyperbolic it has to be larger in size than ε₂ in both, and no such range is 0.05 eV wide. Within that stretch it comes nearest at 7.73 eV, where ε is −0.41 + 3.3i across c and 0.39 + 3.2i along c."]}, "run_times": {"this_property": ["r²SCAN single point with independent-particle optics (6 atoms, 1,350 k-points, 116 bands, k·p interpolation between the k-points, spin-polarised): 3.7 min on 4 vCPUs (AMD EPYC)."]}}